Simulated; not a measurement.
{"property": "core-level binding energies and their shifts (XPS)", "surface": "bare monoclinic ZrO₂(-111)", "species": "SiH2(NHtBu)2 (bis(tert-butylamino)silane), adsorbed whole. Its Si is bonded to 1 O of the surface; 2 of its N are each bonded to 1 Zr of the surface; 1 of its H is bonded to 1 Zr of the surface. It donates 1 hydrogen bond.", "structure_from": "r²SCAN+rVV10 in our DFT code relaxed it, after a search with a learned potential. It's the lowest structure found in which the adsorbate stays whole, and its reactions, which may lead lower, weren't searched for. In that functional it lies at -2.35 eV from the clean slab and the free adsorbate.", "series": ["Core levels after adsorption of the disubstituted silanes, SiH2X2, on bare monoclinic ZrO₂(-111), changing the group X", "Core levels after adsorption of SiH2(NHtBu)2 on bare oxides, changing the oxide", "Core levels after adsorption of SiH2(NHtBu)2 on monoclinic ZrO₂(-111), changing how the surface is ended"], "slab": "The slab was cut from the bulk crystal, with 3 trilayers, of which the lowest is held. Its back is bare and relaxed. Here its cell has 72 O, 36 Zr, Si, 22 H, 8 C and 2 N in all, on 1.33 nm², which makes 0.75 of the added species per nm².", "definition": "A binding energy is the energy that takes one electron out of that atom's core shell, with the other electrons relaxed and the nuclei held, as in the main line of an X-ray photoelectron spectrum (XPS). It counts from the clean face's vacuum level, with the substrate's own lines held where they are on the clean face, as spectra are aligned in practice. A measured spectrum counts from the sample's Fermi level, and so lies several eV lower, so it's the distances between the lines here, the substrate's included, that compare with one. A shift is this line less the other, so that a positive one is a higher binding energy. Its initial-state part is the change in the depth of the shell's Kohn–Sham level without a hole, and its final-state part is the rest, which is negative where the hole is better screened. Satellites, multiplets and vibrations are left out.", "method": "Plane-wave PAW DFT in VASP 6.6.1, in r²SCAN, HSE06 and PBEsol, all on that one structure, with a cutoff of 450 eV, real-space projectors, Gaussian smearing of 0.05 eV, the Γ point, and the Coulomb kernel cut off across the vacuum. The PAW files are O, Zr_sv, Si_GW, H, C and N_GW. Each energy is the difference of two self-consistent total energies, with and without the hole (ΔSCF). The hole is spherical and has no spin, and the rest of the core is frozen. The runs have no spin. The electron leaves the slab. Our own classical correction turns the thin slab, with a hole in every cell, into a thick solid with one hole. It treats the hole as a charge in a layered dielectric (after Komsa and Pasquarello, Phys. Rev. Lett. 110, 095505, 2013), whose permittivity is the slab's own answer to a field in r²SCAN. With a hole the bands' fillings are held, with few or no empty bands, so VASP's warnings of too few bands and of their order are expected. The energy is minimised until a step gains under 3 meV, or for at most 16 steps (twice, if those still gain over 30), in PBEsol from the ground state's orbitals, and then in each other functional from the last one's. That aims at the state which grows out of the ground state, though where the hole pulls an empty level down, electrons can drift into it. Charges are Bader's, from critic2, and count the hole's own. They're only a rough guide to a shift, since a hole makes its atom's basin swell, and the border between two atoms of one element moves easily. So a species' gain of Bader electrons overstates what the hole draws from the slab, most of all where its atom is bonded to the surface. A bond here is a distance within about 0.4 Å of the sum of two covalent radii.", "scale": "The calculation gives only differences, so each functional is made to match one measured line of each element, which no shift depends on: Si 2p3/2 at 107.1 eV in SiH4 gas (our estimate from the 107.3 eV that Ozaki et al., 2016 give for Si 2p, which we take for the doublet's centre); N 1s at 405.52 eV in NH3 gas (as given by Jana and Herbert, 2023); C 1s at 290.84 eV in CH4 gas (as given by Wang and Chong, 2025); Zr 3d5/2 at 178.8 eV from the Fermi level in zirconium (as given by the X-Ray Data Booklet), with HSE06 made to match r²SCAN on ZrCl4 gas instead; O 1s at 539.9 eV in H2O gas (as given by Ozaki et al., 2016). ", "known_errors": "Our lab check was on OH, water and small molecules on oxides, half of them on TiO₂. r²SCAN missed 14 measured shifts between two lines of one element in one sample by 0.30 eV on average, or 11% of their mean size (HSE06 by 0.31 eV and PBEsol by 0.29 eV), and by 1.1 at most, and had the right sign in 14 of the 14 of 0.2 eV or more. It missed 4 distances between lines of unlike elements by 0.34 eV on average, or 0.16% (HSE06 by 0.26 eV and PBEsol by 0.53 eV), and by 0.5 at most. That met our own marks. It had no case like this one, with such a species on this sort of substrate, so these values' errors may be larger. A transition metal's own line in a compound is less sure: r²SCAN missed 6 measured shifts of Ti, Cr, Fe and Co between gases by 0.45 eV on average, or 18% (HSE06 by 0.30 eV). The scale of Zr is set in a metallic crystal, and carries over to other materials less well. On such scales r²SCAN's binding energies of gases were off from measurements by -0.1 to +0.1 eV for Sn, -1.2 to -0.3 eV for Ti, -1.1 to -0.3 eV for Cr, +0.3 to +0.4 eV for Fe and +0.2 to +0.9 eV for Co (at most 0.3%), and no other element was tested. A distance between such a line and another element's has that error too, and shifts between like compounds should be surer. On the molecules by which we chose the PAW files, r²SCAN's shifts differed on average from those of all-electron PySCF, whose whole core relaxes, by 0.18 eV for Si (7%; 6 molecules; 0.11 eV in the final-state part alone), 0.04 eV for N (1%; 8 molecules; 0.02 eV in the final-state part alone), 0.05 eV for C (1%; 10 molecules; 0.03 eV in the final-state part alone), 0.05 eV for Zr (2%; 4 molecules; 0.05 eV in the final-state part alone) and 0.03 eV for O (2%; 8 molecules; 0.05 eV in the final-state part alone). In tests on a few insulators and semiconductors, a line moved by 0.03 eV on average and 0.16 at most with the holes twice as far apart, at the same coverage (21 holes, in PBEsol); by 0.03 eV on average and 0.10 at most with a thicker slab (9 holes, in PBEsol); by 0.01 eV on average and 0.08 at most with a finer k-mesh (15 holes, in PBEsol); by 0.03 eV on average and 0.13 at most with a cutoff of 600 eV and exact projectors (9 holes, in r²SCAN). Between our thin slabs of one compound, the distance of the substrate's own lines from each other varies by up to about 0.4 eV (0.7 in SrTiO₃). No shift of a surface species from a free molecule was checked against measurements, and such a one also has the error of the face's vacuum level. The lines are for this coverage, and include the field of the species in the other cells. In three PBEsol tests outside metals, a quarter of the coverage moved a line by 0.14 to 0.37 eV, or 14 to 27% of the species' change to the vacuum level. A line also depends on its structure: bonds 0.02 Å shorter moved one molecule's Hf 4f by 0.22 eV.", "substrate": {"about": "Its own lines are of a hole on one atom near the clean slab's middle, which is only 4 Å under its outermost atoms, moved by their initial-state shifts to the mean of that element's atoms there.", "binding_energy_eV": {"Zr 3d5/2": {"r²SCAN": 186.73, "HSE06": 186.76, "PBEsol": 186.43}, "O 1s": {"r²SCAN": 535.15, "HSE06": 535.18, "PBEsol": 535.34}}, "standard_deviation_of_those_atoms'_levels_in_r²SCAN_eV": {"Zr": 0.09, "O": 0.29}, "electronic_permittivity_in_the_slab's_middle_in_r²SCAN": 4.9, "change_of_the_vacuum_level_from_the_clean_face's_in_r²SCAN_eV": -0.63}, "lines": [{"line": "Si 2p3/2", "atom": "Si1", "which_is": "Si in SiH2(NHtBu)2, bonded to 2 H and 2 N, and to O of the surface", "atoms_like_it_with_itself": 1, "bond_lengths_ang": {"H": [1.49, 1.68], "N": [1.79, 1.85], "surface O": [1.73]}, "height_over_the_clean_face's_outermost_heavy_atom_ang": 1.2, "binding_energy_eV": {"r²SCAN": 106.55, "HSE06": 106.64, "PBEsol": 106.43}, "shifts": [{"from": "free SiH2(NHtBu)2's Si bonded to 2 H and 2 N", "eV": {"r²SCAN": 0.28, "HSE06": 0.34, "PBEsol": 0.22}, "initial-state_part_in_r²SCAN_eV": 1.74, "final-state_part_in_r²SCAN_eV": -1.46}], "in_r²SCAN": {"bader_charge_without_and_with_the_hole_e": [2.93, 2.5], "species'_gain_of_bader_electrons_with_the_hole": 0.32, "correction_for_the_hole's_images_already_included_eV": 2.57}}, {"line": "N 1s", "atom": "N2", "which_is": "N in SiH2(NHtBu)2, bonded to H, C and Si, and to Zr of the surface", "atoms_like_it_with_itself": 1, "bond_lengths_ang": {"H": [1.03], "C": [1.49], "Si": [1.85], "surface Zr": [2.46]}, "hydrogen_bonds": ["donated to O, 2.26 Å from the H"], "height_over_the_clean_face's_outermost_heavy_atom_ang": 1.2, "binding_energy_eV": {"r²SCAN": 403.14, "HSE06": 403.22, "PBEsol": 403.25}, "shifts": [{"from": "free SiH2(NHtBu)2's N bonded to H, C and Si", "eV": {"r²SCAN": -0.4, "HSE06": -0.32, "PBEsol": -0.4}, "initial-state_part_in_r²SCAN_eV": 1.1, "final-state_part_in_r²SCAN_eV": -1.5}], "in_r²SCAN": {"bader_charge_without_and_with_the_hole_e": [-1.54, -1.39], "species'_gain_of_bader_electrons_with_the_hole": 0.21, "correction_for_the_hole's_images_already_included_eV": 2.59}}, {"line": "N 1s", "atom": "N3", "which_is": "N in SiH2(NHtBu)2, bonded to H, C and Si, and to Zr of the surface", "atoms_like_it_with_itself": 1, "bond_lengths_ang": {"H": [1.02], "C": [1.51], "Si": [1.79], "surface Zr": [2.53]}, "height_over_the_clean_face's_outermost_heavy_atom_ang": 1.6, "binding_energy_eV": {"r²SCAN": 403.56, "HSE06": 403.65, "PBEsol": 403.66}, "shifts": [{"from": "free SiH2(NHtBu)2's N bonded to H, C and Si", "eV": {"r²SCAN": -0.01, "HSE06": 0.08, "PBEsol": -0.01}, "initial-state_part_in_r²SCAN_eV": 1.42, "final-state_part_in_r²SCAN_eV": -1.43}], "in_r²SCAN": {"bader_charge_without_and_with_the_hole_e": [-1.56, -1.38], "species'_gain_of_bader_electrons_with_the_hole": 0.21, "correction_for_the_hole's_images_already_included_eV": 2.64}}, {"line": "C 1s", "atom": "C4", "which_is": "C in SiH2(NHtBu)2, bonded to N and 3 C", "atoms_like_it_with_itself": 2, "bond_lengths_ang": {"N": [1.49], "C": [1.52, 1.53, 1.53]}, "height_over_the_clean_face's_outermost_heavy_atom_ang": 2.4, "binding_energy_eV": {"r²SCAN": 291.02, "HSE06": 291.13, "PBEsol": 291.11}, "shifts": [{"from": "free SiH2(NHtBu)2's C bonded to N and 3 C", "eV": {"r²SCAN": -0.38, "HSE06": -0.34, "PBEsol": -0.4}, "initial-state_part_in_r²SCAN_eV": 0.7, "final-state_part_in_r²SCAN_eV": -1.08}], "in_r²SCAN": {"bader_charge_without_and_with_the_hole_e": [0.4, -0.7], "species'_gain_of_bader_electrons_with_the_hole": 0.15, "range_of_the_like_atoms'_initial-state_shifts_from_this_one_eV": [0.0, 0.1], "correction_for_the_hole's_images_already_included_eV": 2.74}}, {"line": "C 1s", "atom": "C5", "which_is": "C in SiH2(NHtBu)2, bonded to 3 H and C", "atoms_like_it_with_itself": 6, "bond_lengths_ang": {"H": [1.09, 1.09, 1.09], "C": [1.53]}, "height_over_the_clean_face's_outermost_heavy_atom_ang": 2.6, "binding_energy_eV": {"r²SCAN": 289.81, "HSE06": 289.86, "PBEsol": 289.82}, "shifts": [{"from": "free SiH2(NHtBu)2's C bonded to 3 H and C", "eV": {"r²SCAN": -0.35, "HSE06": -0.32, "PBEsol": -0.36}, "initial-state_part_in_r²SCAN_eV": 0.66, "final-state_part_in_r²SCAN_eV": -1.01}], "in_r²SCAN": {"bader_charge_without_and_with_the_hole_e": [-0.04, -1.11], "species'_gain_of_bader_electrons_with_the_hole": 0.12, "range_of_the_like_atoms'_initial-state_shifts_from_this_one_eV": [-0.24, 0.12], "correction_for_the_hole's_images_already_included_eV": 2.77}}, {"line": "Zr 3d5/2", "atom": "Zr6", "which_is": "surface Zr bonded to 6 O, and to N of the species", "atoms_like_it_with_itself": 2, "bond_lengths_ang": {"O": [2.03, 2.06, 2.06, 2.23, 2.28, 2.39], "species N": [2.53]}, "height_over_the_clean_face's_outermost_heavy_atom_ang": -0.8, "binding_energy_eV": {"r²SCAN": 186.66, "HSE06": 186.7, "PBEsol": 186.35}, "shifts": [{"from": "the substrate's own line", "eV": {"r²SCAN": -0.07, "HSE06": -0.06, "PBEsol": -0.08}, "initial-state_part_in_r²SCAN_eV": -0.09, "final-state_part_in_r²SCAN_eV": 0.02}], "in_r²SCAN": {"bader_charge_without_and_with_the_hole_e": [2.63, 2.65], "range_of_the_like_atoms'_initial-state_shifts_from_this_one_eV": [0.0, 0.1], "correction_for_the_hole's_images_already_included_eV": 2.36}}, {"line": "O 1s", "atom": "O7", "which_is": "surface O bonded to 3 Zr, and to Si of the species", "atoms_like_it_with_itself": 1, "bond_lengths_ang": {"Zr": [2.22, 2.27, 2.39], "species Si": [1.73]}, "height_over_the_clean_face's_outermost_heavy_atom_ang": -0.5, "binding_energy_eV": {"r²SCAN": 535.95, "HSE06": 535.98, "PBEsol": 536.08}, "shifts": [{"from": "the substrate's own line", "eV": {"r²SCAN": 0.8, "HSE06": 0.8, "PBEsol": 0.74}, "initial-state_part_in_r²SCAN_eV": 0.39, "final-state_part_in_r²SCAN_eV": 0.41}], "in_r²SCAN": {"bader_charge_without_and_with_the_hole_e": [-1.5, -0.91], "correction_for_the_hole's_images_already_included_eV": 2.41}}, {"line": "Zr 3d5/2", "atom": "Zr8", "which_is": "surface Zr bonded to 6 O and H", "atoms_like_it_with_itself": 1, "bond_lengths_ang": {"O": [2.04, 2.12, 2.14, 2.15, 2.17, 2.22], "H": [2.09]}, "height_over_the_clean_face's_outermost_heavy_atom_ang": -1.4, "binding_energy_eV": {"r²SCAN": 186.73, "HSE06": 186.77, "PBEsol": 186.39}, "shifts": [{"from": "the substrate's own line", "eV": {"r²SCAN": 0.0, "HSE06": 0.01, "PBEsol": -0.03}, "initial-state_part_in_r²SCAN_eV": -0.01, "final-state_part_in_r²SCAN_eV": 0.01}], "in_r²SCAN": {"bader_charge_without_and_with_the_hole_e": [2.61, 2.63], "correction_for_the_hole's_images_already_included_eV": 2.33}}], "agreement_of_the_functionals": {"shifts_whose_sign_they_agree_on": 5, "shifts_whose_sign_they_disagree_on": 0, "other_shifts_within_0.1_eV_of_zero_in_one_or_more": 3, "their_mean_span": "0.07 eV, or 23% of the shifts' mean size"}, "clean_face's_top_atoms'_binding_energies_in_r²SCAN_eV": ["O bonded to 2 Zr, 0.0 Å deep: 534.21", "Zr bonded to 6 O, 1.4 Å deep: 186.75", "O bonded to 3 Zr, 0.4 Å deep: 534.88", "Zr bonded to 7 O, 1.4 Å deep: 186.50", "O bonded to 4 Zr, 2.1 Å deep: 535.05", "O bonded to 3 Zr, 0.9 Å deep: 534.73", "O bonded to 3 Zr, 2.5 Å deep: 534.99"], "structure": {"about": "In Å, with z along the outward normal. The atoms with lines are numbered, and the rest of the species and the slab's nearest atoms follow.", "cell_ang": [[11.97, 0.0, 0.0], [-4.981, 11.115, 0.0], [0.0, 0.0, 24.0]], "atoms": ["Si1 0.00 0.00 0.00", "N2 1.27 -1.34 0.01", "N3 0.79 1.56 0.38", "C4 1.69 -2.16 1.19", "C5 1.20 3.75 1.39", "Zr6 1.46 2.07 -2.01", "O7 0.28 0.01 -1.71", "Zr8 -1.71 0.49 -2.56", "H -1.48 0.61 -0.48", "H -0.77 -0.53 1.16", "C 2.00 -1.26 2.39", "C 0.59 -3.15 1.56", "C 2.97 -2.93 0.82", "H 2.38 -1.85 3.22", "H 2.77 -0.52 2.12", "H 1.11 -0.73 2.72", "H 0.35 -3.79 0.71", "H 0.91 -3.77 2.39", "H -0.33 -2.63 1.84", "H 2.77 -3.67 0.05", "H 3.36 -3.45 1.70", "H 3.75 -2.24 0.48", "H 2.12 -0.87 -0.33", "C -1.14 2.88 1.23", "C 0.32 2.51 1.45", "C 0.47 1.87 2.83", "H -1.31 3.36 0.27", "H -1.79 2.00 1.31", "H -1.45 3.59 2.00", "H -0.16 0.99 2.93", "H 1.50 1.59 3.03", "H 0.17 2.59 3.60", "H 1.04 4.29 0.46", "H 2.26 3.49 1.48", "H 0.95 4.43 2.22", "H 1.77 1.36 0.56", "O 3.00 1.04 -1.18", "O -3.64 -0.06 -2.21", "O 2.35 1.21 -3.66", "O 2.75 3.67 -2.06", "O -0.44 2.02 -3.27", "O -2.86 2.29 -2.42", "O -1.21 -1.54 -3.08", "O -2.06 0.38 -4.70", "O 0.28 3.94 -1.69", "Zr 0.84 -2.12 -2.28", "O 2.86 -1.46 -2.41", "O 2.06 -3.83 -2.20", "O -2.68 4.76 -1.21", "O -0.40 -3.65 -1.64", "Zr -1.59 3.94 -2.67", "Zr 3.99 -3.24 -2.66", "Zr 1.48 5.46 -2.38", "Zr 4.04 0.23 -2.66", "Zr -4.23 5.60 -2.11", "O 5.86 -3.65 -1.74", "Zr -4.87 1.69 -2.38", "Zr -0.89 -1.48 -5.21", "Zr -0.74 1.98 -5.48", "O 0.39 0.12 -5.39"]}, "run_times": ["the ground state of a slab in VASP, in PBEsol and then r²SCAN and then HSE06, with its answer to a field (141 atoms): 2,706 s on 16 vCPUs (AMD EPYC).", "a core hole of a slab in VASP, in PBEsol and then r²SCAN and then HSE06, 8 runs (141 atoms): 2,036 to 2,984 s each on 16 vCPUs (AMD EPYC, Intel Xeon)."]}